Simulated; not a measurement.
{"formula": "C10H12IN3O6S", "space_group": "P2_1/m", "property": "spin–orbit splittings at the band edges", "method": {"name": "r²SCAN with spin–orbit coupling", "program": "dft", "known_error": "In our tests on 11 semiconductors with no atom heavier than tellurium, r²SCAN's split-off energies were typically 5% under the measured ones (in Carrier and Wei, arXiv:cond-mat/0403409), while its gaps are usually too narrow, and its spin splittings have had only one test against measurement (Sakano et al., arXiv:1205.3005)."}, "notes": ["The bands, and so the gap, were made self-consistent with spin–orbit coupling, with no atom moved.", "The crystal has an inversion, which with time reversal keeps every level twofold, so no band's spins are split.", "Coordinates of k are in the reciprocal axes of the conventional cell.", "The remaining notes are on the crystal's structure and ground state.", "In a crystal of molecules, the gap in r²SCAN+rVV10 was typically 35 to 45% narrower than by G₀W₀ in our tests."], "structure": {"cell": {"a": 9.737, "b": 7.145, "c": 9.957, "beta": 108.21}, "sites": [["C", "2e", 0.0106, 0.25, 0.1163], ["C", "2e", 0.3061, 0.25, 0.871], ["C", "2e", 0.3132, 0.25, 0.7356], ["C", "2e", 0.4323, 0.25, 0.9886], ["C", "2e", 0.4496, 0.25, 0.7125], ["C", "2e", 0.4693, 0.25, 0.5781], ["C", "2e", 0.5693, 0.25, 0.9738], ["C", "2e", 0.575, 0.25, 0.8322], ["C", "2e", 0.6058, 0.25, 0.5653], ["C", "2e", 0.7253, 0.25, 0.6868], ["H", "2e", 0.2013, 0.25, 0.8877], ["H", "2e", 0.3743, 0.25, 0.4854], ["H", "2e", 0.6243, 0.25, 0.4637], ["H", "2e", 0.7077, 0.25, 0.1763], ["H", "2e", 0.802, 0.25, 0.9003], ["H", "2e", 0.8354, 0.25, 0.6834], ["H", "4f", 0.0109, 0.5317, 0.13], ["H", "4f", 0.0461, 0.0834, 0.2931], ["H", "4f", 0.1778, 0.6389, 0.6012], ["O", "2e", 0.0346, 0.25, 0.6531], ["O", "2e", 0.6969, 0.25, 0.0718], ["O", "2e", 0.7896, 0.25, 0.3402], ["O", "2e", 0.9808, 0.25, 0.9823], ["O", "4f", 0.1573, 0.0811, 0.5091], ["N", "2e", 0.7073, 0.25, 0.8133], ["N", "4f", 0.0271, 0.0885, 0.1873], ["S", "2e", 0.1505, 0.25, 0.5907], ["I", "2e", 0.4032, 0.25, 0.1872]], "relaxed_in": "r²SCAN+rVV10", "starting_structure": "a measured one from the Crystallography Open Database"}, "values": {"r²SCAN_gap_without_the_coupling_eV": 2.33, "r²SCAN_gap_with_the_coupling_eV": 2.32, "valence_top_at": "zone-boundary point k = (0.5, 0, 0)", "conduction_bottom_at": "zone-boundary point k = (0.5, 0, −0.5)", "valence_spin_splitting_meV": 0, "valence_spin_splitting_coefficient_α_eV_Å": 0, "conduction_spin_splitting_meV": 0, "conduction_spin_splitting_coefficient_α_eV_Å": 0}, "ground_state": {"method": "r²SCAN+rVV10", "program": "dft", "energy_above_hull_meV_per_atom": 180, "magnetic_order": "none"}, "notes_on_the_results": {"notes": ["Without the coupling, neither edge is a threefold level that lies clear of the other bands, so no split-off energy is given."]}, "run_times": {"this_property": ["r²SCAN single point, 2 runs (66 atoms): 7 s (18 k-points) and 18 s (60 k-points) on 16 vCPUs (Intel Xeon).", "r²SCAN single point with band energies, 2 runs (66 atoms, 18 k-points): 24 s (bands at 41 k-points) and 29 s (bands at 70 k-points) on 16 vCPUs (Intel Xeon).", "r²SCAN+SOC single point with band energies (66 atoms, 18 k-points, with a search for the band edges over many further k-points): 46 s on 16 vCPUs (Intel Xeon).", "Together these used 33 vCPU-minutes."]}}